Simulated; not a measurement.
{"formula": "Mn3O4", "space_group": "Fd-3m", "property": "the elastic constants, and the bulk, shear and Young's moduli", "method": {"name": "small strains, starting from the crystal as relaxed in LDA", "program": "our DFT code", "run_in": "LDA", "as_run": ["Our DFT code strained the relaxed crystal, in LDA."], "in_general": "The cell is strained slightly along each independent direction, its atoms are relaxed, and the elastic constants are read from the stresses, in the ground state's own method and magnetic order. The moduli are Hill's means for a dense polycrystal at 0 K. They say how a perfect crystal gives at first, and nothing of when it yields or breaks. Our DFT code, VASP or ABINIT gives the forces and stresses, and our own scripts fit the constants to them. Outside our DFT code they also relax the atoms, and they correct VASP's stress for its cutoff.", "caveats": ["The ground state's runs didn't search the filling of the open d or f shell, so a state of lower energy, perhaps with a gap, may have been missed."]}, "notes": ["Our DFT code strained the relaxed crystal, in LDA."], "structure": {"origin_choice": 2, "cell": {"a": 8.074}, "sites": [["Mn", "8a", 0.125, 0.125, 0.125], ["Mn", "16d", 0.5, 0.5, 0.5], ["O", "32e", 0.2616, 0.2616, 0.2616]], "relaxed_in": "LDA", "starting_structure": "a measured one from the Crystallography Open Database"}, "values": {"bulk_modulus_in_GPa": 227, "shear_modulus_in_GPa": 41, "Young's_modulus_in_GPa": 116}, "notes_on_the_results": {"notes": ["Elastic constants in GPa (atoms relaxed under strains of about 2%): C₁₁ = 289, C₁₂ = 196, C₄₄ = 37.5.", "A polycrystal, by Hill's mean: bulk modulus 227 GPa, shear modulus 40.8 GPa, Young's modulus 116 GPa, Poisson's ratio 0.42."]}, "run_times": {"this_calculation": ["Our DFT code, LDA relaxation in a fixed cell for the elastic constants, 3 runs (14 atoms, 12×12×12 k-mesh, spin-polarised): from 53 s (5 steps) to 5.3 min (10 steps) on 16 vCPUs (AMD EPYC), summing to 11 min."]}}